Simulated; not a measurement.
{"subject": "Diffusion of one Ni adatom on monolayer MoTe₂", "series": ["Adatoms on monolayer MoTe₂, in which the adatom changes", "Ni adatoms on free-standing monolayers, in which the monolayer changes"], "substrate": "The cell has Mo₁₆Te₃₂ and one adatom, in 14.16 × 14.16 Å at 60°, and is 19.1 Å high. The sheet is free-standing, with no atom held, and its unstrained r²SCAN+rVV10 lattice constant is 3.540 Å. The clean slab was relaxed in each semilocal method, also from one random shake, which found nothing lower by over 0.02 eV.", "method": {"r²SCAN+rVV10": "Plane-wave PAW in the DFT code, with a cutoff of 510 eV (the middle of a smooth one), 2 × 2 k-points centred on Γ, Gaussian smearing of 0.01 eV extrapolated to zero, and a dipole correction. Spin is collinear, with a free moment. Each site and saddle is converged to 0.03 eV/Å on DFT's own forces, and each saddle's DFT curvature along its path is negative or nearly zero, unless a doubt says otherwise. Forces had an SCF tolerance of 1e-6 eV an atom, which is looser than the default. Each energy had the default, and the program's search for lower electronic states.", "rev-vdW-DF2": "Converged in the same way at its own lattice constant (-0.0%), with a cutoff of 420 eV. Its points began at r²SCAN+rVV10's, and it had no search of its own for other sites or paths.", "PBEsol": "Converged in the same way at its own lattice constant (-1.4%), with a cutoff of 420 eV. Its points began at r²SCAN+rVV10's, and it had no search of its own for other sites or paths.", "HSE06+D3(BJ)": "Single points on r²SCAN+rVV10's structures, at 420 eV, with the search for lower electronic states. D3 has its published weights, under which its coefficients can jump along a path, so the barriers are HSE06's without it. Only each route's highest saddle was repeated.", "search": "The learned potential PET-OMat-S v1.0.0 and then PET-MAD-S v1.6.0, corrected to this case's 13 r²SCAN+rVV10 points, proposed the structures. From 8 unlike places it found 1 site and traced 1 path between sites. Exchange with the surface's atoms isn't covered. Every energy here is DFT's, but which sites a saddle joins, and the stability of each point in other directions, rest on that corrected potential.", "left_out": "The energies have no zero-point or thermal part, and no spin–orbit coupling. The cell is neutral, and the surface has no defects but those named."}, "known_errors": ["Against 87 measured barriers on flat faces, mostly of metals, r²SCAN+rVV10's median error is 26% (0.08 eV), more often too high than too low, which misses our mark of 20%. Between cases that share an adatom or a substrate and differ by over 0.1 eV, it has the right order in 169 of 186 pairs, with a mean error of 47% of the mean difference. The measurements have errors too, and those of different laboratories sometimes differ severalfold. Only 9 of them aren't on metals (Ge(001), Si(001), TiO2(110), graphene), and there the median error is 31% (0.09 eV), or 26% in PBEsol.", "Against 26 measured adsorption energies of metal atoms, nearly all on metals, r²SCAN+rVV10's median error is 26% (0.53 eV; always guessing the measured median gives 15%), and it binds too strongly in 21. That misses our mark of 10%.", "A harder search from other starts, begun on another potential, was made for 10 random cases of this sort. It changed 1 of 8 barriers by over 0.03 eV (+0.03 eV), and 1 more had a value in only one of the searches. Rearranged structures are only met by chance, and it met one over 0.1 eV below the usual search's lowest in none of those cases. In one its lowest site was 0.4 eV (15%) higher.", "In 5 random cases on sheets, a wider cell changed barriers by a mean of 0.01 eV (2% of their mean size) and at most 0.02 eV, and adsorption energies by a mean of 0.03 eV (1% of their mean size) and at most 0.08 eV. In 1 case the larger cell gave no barrier."], "meanings": "An adsorption energy is from the clean slab and the free atom, and is negative where the atom binds. A barrier for hopping is the highest saddle on the lowest route that was found from the adatom's lowest site to a copy of it, less that site's energy. A structure counts as rearranged, and not as a site, if an atom of the slab has left its place, or if the adatom lies over 2 Å below where it would touch the slab from above (by covalent radii).", "doubts": ["Some of these results are doubtful; see the notes after them."], "energies_eV": {"barrier for hopping, in the easiest direction": {"r²SCAN+rVV10": 1.091, "rev-vdW-DF2": 0.963, "PBEsol": 1.04, "HSE06": 1.013}, "adsorption energy": {"r²SCAN+rVV10": -2.93, "rev-vdW-DF2": -3.098, "PBEsol": -3.671, "HSE06+D3(BJ)": -2.29}, "adsorption energy in the rearranged structure": {"r²SCAN+rVV10": -3.941}}, "agreement_between_methods": ["The barrier for hopping spans 0.128 eV among these 4 methods, or 12% of their mean size.", "The adsorption energy spans 1.381 eV among these 4 methods, or 46% of their mean size.", "They agree on the sign of each energy that more than one of them gives."], "routes_in_r²SCAN+rVV10": {"barrier for hopping, in the easiest direction": "Routes of this height span the whole plane. On the corrected potential one of them has 1 move, of 3.5 Å, and advances by (1.8, 3.1) Å."}, "sites_and_saddles_in_r²SCAN+rVV10": {"lowest site": {"place": "the site above Mo", "nearest_neighbours_A": "3 Te at 2.36, 1 Mo at 2.66", "height_over_the_clean_slab's_outermost_atom_A": 0.94, "most_displaced_atom_of_the_slab": "Te, by 0.15 Å", "adatom's_Bader_charge_e": -0.02, "adatom's_Hirshfeld_moment_muB": 0.0, "highest_filled_and_lowest_empty_level_at_the_sampled_k_points_from_the_vacuum_eV": {"r²SCAN+rVV10": [-5.02, -3.69], "HSE06+D3(BJ)": [-5.22, -3.49]}, "atoms_around_the_adatom_A": "Ni 0.00 0.00 0.00; Te 0.00 -2.18 -0.89; Te -1.89 1.09 -0.89; Te 1.89 1.09 -0.89; Mo 0.00 0.00 -2.66; Te -3.55 -2.05 -0.94; Te 3.55 -2.05 -0.94; Te 0.00 4.10 -0.94"}, "saddle of the hop": {"energy_over_the_lowest_site_eV": 1.091, "place": "0.8 Å from a hexagon's centre", "nearest_neighbours_A": "2 Te at 2.29", "height_over_the_clean_slab's_outermost_atom_A": 1.08, "most_displaced_atom_of_the_slab": "Te, by 0.26 Å", "adatom's_Bader_charge_e": 0.05, "adatom's_Hirshfeld_moment_muB": 0.0, "highest_filled_and_lowest_empty_level_at_the_sampled_k_points_from_the_vacuum_eV": {"r²SCAN+rVV10": [-4.77, -3.72], "HSE06+D3(BJ)": [-5.1, -3.52]}, "adatom's_rough_share_of_the_motion_along_the_path": 0.92, "atoms_around_the_adatom_A": "Ni 0.00 0.00 0.00; Te -2.03 -0.17 -1.06; Te 2.03 -0.17 -1.06; Te 0.00 2.73 -1.04; Mo 0.00 -1.14 -2.76; Te 0.00 -3.25 -1.04; Mo 1.83 1.83 -2.87; Mo -1.83 1.83 -2.87"}, "rearranged structure": {"energy_over_the_lowest_site_eV": -1.011, "place": "beneath the surface", "nearest_neighbours_A": "3 Mo at 2.37, 3 Te at 2.47", "height_over_the_clean_slab's_outermost_atom_A": -1.14, "most_displaced_atom_of_the_slab": "Mo, by 0.24 Å", "adatom's_Bader_charge_e": -0.23, "adatom's_Hirshfeld_moment_muB": 0.0, "highest_filled_and_lowest_empty_level_at_the_sampled_k_points_from_the_vacuum_eV": {"r²SCAN+rVV10": [-4.99, -3.98]}, "atoms_around_the_adatom_A": "Ni 0.00 0.00 0.00; Mo 1.98 1.14 -0.62; Mo 0.00 -2.28 -0.62; Mo -1.98 1.14 -0.62; Te 1.87 -1.08 1.21; Te 0.00 2.16 1.21; Te -1.87 -1.08 1.21; Te 1.75 -1.01 -2.35; Te 0.00 2.02 -2.35; Te -1.75 -1.01 -2.35; Mo 3.58 -2.07 -0.66; Mo 0.00 4.14 -0.66; Mo -3.59 -2.07 -0.66"}}, "clean_surface": {"band_edges_on_a_Γ_centred_3x3_mesh_from_the_vacuum_eV": {"r²SCAN+rVV10": [-5.07, -3.9], "HSE06+D3(BJ)": [-5.21, -3.7]}, "the_same_at_the_k_points_of_the_adatom's_runs,_which_can_miss_the_edges": {"r²SCAN+rVV10": [-5.17, -3.78], "HSE06+D3(BJ)": [-5.31, -3.57]}}, "free_atom": {"moment_muB": {"r²SCAN+rVV10": 2.0, "rev-vdW-DF2": 2.0, "PBEsol": 2.0, "HSE06+D3(BJ)": 2.0}}, "notes_on_the_results": {"doubts": ["The search met a structure in which the atom has gone beneath the surface, or displaced or reacted with its atoms, and which is 1.01 eV lower in r²SCAN+rVV10. So any barriers are those of a metastable adatom, and the barrier to that structure, which wasn't calculated, may be lower.", "In r²SCAN+rVV10 a path between sites that is lower than the hop leads down into a rearranged structure, on the corrected potential. It wasn't counted as a hop, so the atom may well sink or react before it hops, and no rates are given.", "For the free atom, the program warned in rev-vdW-DF2 of unfinished search."]}, "run_times": ["r²SCAN+rVV10 scan of a sheet's lattice constant in the DFT code (3 atoms): 17 s on 8 vCPUs (AMD EPYC).", "r²SCAN+rVV10 relaxation of a clean slab (48 atoms): 219 s on 16 vCPUs (AMD EPYC).", "search for sites and paths on the learned potential PET-OMat-S v1.0.0 (49 atoms): 46 s on 8 vCPUs (Intel Xeon).", "r²SCAN+rVV10 single points that steer the search in the DFT code, 4 runs (49 atoms): 192 to 270 s each on 16 vCPUs (AMD EPYC, AMD EPYC 9755).", "search for sites and paths on the learned potential PET-MAD-S v1.6.0, corrected to the DFT points so far, 3 runs (49 atoms): 101 to 170 s each on 8 vCPUs (AMD EPYC, Intel Xeon).", "r²SCAN+rVV10 points that settle a minimum, and its search for lower states, in the DFT code, 2 runs (49 atoms): 367 to 656 s each on 16 vCPUs (AMD EPYC, Intel Xeon).", "r²SCAN+rVV10 points that settle a saddle, and its search for lower states, in the DFT code (49 atoms): 556 s on 16 vCPUs (AMD EPYC).", "r²SCAN+rVV10 single point of a clean slab, with the search for lower states, in the DFT code (48 atoms): 861 s on 16 vCPUs (Intel Xeon).", "r²SCAN+rVV10 states of a free atom in the DFT code (1 atoms): 150 s on 8 vCPUs (AMD EPYC).", "r²SCAN+rVV10 single point of a clean slab, for its band edges, in the DFT code (48 atoms): 10 s on 32 vCPUs (Intel Xeon).", "r²SCAN+rVV10 single points for the adatom's vibrations in the DFT code, 2 runs (49 atoms): 204 to 254 s each on 16 vCPUs (AMD EPYC 9755).", "rev-vdW-DF2 scan of a sheet's lattice constant in the DFT code (3 atoms): 22 s on 8 vCPUs (AMD EPYC).", "rev-vdW-DF2 relaxation of a clean slab, 2 runs (48 atoms): 20 to 241 s each on 16 vCPUs (Intel Xeon 6975P-C, Intel Xeon Platinum 8488C).", "rev-vdW-DF2 single point of a clean slab, with the search for lower states, in the DFT code (48 atoms): 79 s on 16 vCPUs (AMD EPYC).", "rev-vdW-DF2 states of a free atom in the DFT code (1 atoms): 288 s on 8 vCPUs (AMD EPYC).", "rev-vdW-DF2 points that settle a minimum, and its search for lower states, in the DFT code (49 atoms): 314 s on 16 vCPUs (Intel Xeon).", "rev-vdW-DF2 points that settle a saddle, and its search for lower states, in the DFT code (49 atoms): 535 s on 16 vCPUs (Intel Xeon).", "PBEsol scan of a sheet's lattice constant in the DFT code (3 atoms): 17 s on 8 vCPUs (AMD EPYC).", "PBEsol relaxation of a clean slab, 2 runs (48 atoms): 15 to 191 s each on 16 vCPUs (AMD EPYC, Intel Xeon).", "PBEsol single point of a clean slab, with the search for lower states, in the DFT code (48 atoms): 82 s on 16 vCPUs (Intel Xeon).", "PBEsol states of a free atom in the DFT code (1 atoms): 58 s on 8 vCPUs (AMD EPYC).", "PBEsol points that settle a minimum, and its search for lower states, in the DFT code (49 atoms): 270 s on 16 vCPUs (Intel Xeon).", "PBEsol points that settle a saddle, and its search for lower states, in the DFT code (49 atoms): 287 s on 16 vCPUs (Intel Xeon).", "HSE06+D3(BJ) single point of a clean slab, with the search for lower states, in the DFT code (48 atoms): 46 s on one H100.", "HSE06+D3(BJ) states of a free atom in the DFT code (1 atoms): 130 s on 8 vCPUs (AMD EPYC).", "HSE06+D3(BJ) single point of a clean slab, for its band edges, in the DFT code (48 atoms): 9 s on one H100.", "HSE06+D3(BJ) single points, with the search for lower states, in the DFT code (49 atoms): 169 s on one H100."]}